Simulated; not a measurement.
{"material": "amorphous Y₀.₇Ta₀.₃O₁.₅₄N₀.₁₇ on GaN", "family": "amorphous insulators on GaN and silicon carbide", "design": {"channel": "GaN", "host": "Y", "guest": "Ta", "share": 0.3, "nitrogen": 0.1}, "what": "one cell of amorphous Y₀.₇Ta₀.₃O₁.₅₄N₀.₁₇", "formula": "Ta11Y25N6O56", "method": "Quenched from the melt with the learned potential PET-MAD, which also gave the vibrations, and relaxed with its cell in r²SCAN (our DFT code). The gap with vibrations is from one snapshot, so its difference from the gap at rest is noisy. A gap is at Γ. It passes over one filled level for every 20 anions, and up to as many empty ones that are spread over fewer than ten atoms. The optical permittivity is from r²SCAN in VASP.", "check_against_measurements": {"summary": "Barriers for holes were compared with 18 photoemission values from three groups, mostly of simple oxides on GaN. A change of insulator within one group's values was 0.63 eV off, against 1.03 eV for predicting no change, but among the metal oxides alone it was hardly better than predicting no change. Barriers for electrons failed the same check (1.6 eV off, no better than no change), and oxynitrides, the interface's own dipole and the other properties are unchecked.", "properties": {"barrier for holes": {"bar": "missed, with an error in a change of 0.63 eV, where 0.5 was allowed and predicting no change gives 1.03", "least_change_taken_as_resolved": "0.65 eV"}}, "failed": {"barrier for electrons": "an error in a change of 1.63 eV, against a bar of 0.50 and 1.60 for predicting no change"}}, "known_limit": "Against 12 measured cases on GaN and SiC, ten of this method's conduction edges were within about 0.8 eV, as often high as low. MgO's was about 3 eV too low, and that of an oxide of Al and Ti 1.5 eV too high. So a change in the barrier for electrons between insulators was no better than predicting none.", "caveats": ["By our own rule, a cell is partly crystallised if its cations' strongest Bragg peak is over half a perfect crystal's. Glassy ones have 0.15 to 0.4 of it, and some lie between.", "The hybrid's gaps of these glasses can miss those of real films by about 2 eV either way. Silica's is 9.9 eV against a measured 8.9 (Afanas'ev and Stesmans, 2000), and MgO's barriers on GaN are 2.3 eV for holes and 0.1 for electrons, against a measured 1.2 and 2.8 (Supardan and colleagues, 2019)."], "quench_ps": 13.8, "partly_crystallised": false, "density_g_cm3": 5.887, "optical_permittivity_zz": 3.977, "gap_ev": {"r2scan": 3.658, "hse06": 4.574, "dielectric_dependent_pbe0": 5.347, "dielectric_dependent_pbe0_with_vibrations": 5.329}, "cations": {"Ta": {"anions_around": 5.091, "median_bond_angstrom": 1.941}, "Y": {"anions_around": 6.48, "median_bond_angstrom": 2.306}}, "largest_force_left_ev_angstrom": 0.027, "structure_from_learned_potential": {"lattice_angstrom": [[11.364, 0.0, 0.0], [0.0, 11.364, 0.0], [0.0, 0.0, 11.364]], "sites_fractional": [["O", 0.6318, 0.4012, 0.1144], ["Y", 0.6459, 0.2112, 0.1757], ["N", 0.4634, 0.8395, 0.2995], ["O", 0.7018, 0.4188, 0.4448], ["Y", 0.2152, 0.5894, 0.8437], ["Y", 0.2908, 0.9281, 0.8992], ["N", 0.5448, 0.3051, 0.6005], ["Y", 0.6072, 0.8909, 0.8116], ["O", 0.0888, 0.9037, 0.3244], ["O", 0.3372, 0.602, 0.2957], ["Ta", 0.7182, 0.886, 0.1114], ["O", 0.2558, 0.7267, 0.4732], ["O", 0.6563, 0.5399, 0.6733], ["O", 0.6751, 0.0532, 0.7412], ["O", 0.0249, 0.3489, 0.0254], ["Ta", 0.3205, 0.5617, 0.4585], ["Ta", 0.0322, 0.8469, 0.746], ["Y", 0.1283, 0.3297, 0.4187], ["O", 0.0557, 0.1527, 0.3588], ["Y", 0.3512, 0.2973, 0.2175], ["O", 0.8262, 0.1791, 0.569], ["O", 0.7126, 0.829, 0.4376], ["Y", 0.5281, 0.645, 0.2517], ["Ta", 0.1405, 0.0438, 0.245], ["N", 0.3686, 0.7219, 0.8523], ["O", 0.9632, 0.8036, 0.5933], ["O", 0.7868, 0.198, 0.3024], ["O", 0.0717, 0.5831, 0.9664], ["O", 0.6022, 0.6744, 0.8808], ["Y", 0.0101, 0.7574, 0.0329], ["Y", 0.3254, 0.8068, 0.6361], ["O", 0.4609, 0.8921, 0.0069], ["Ta", 0.529, 0.8911, 0.4485], ["N", 0.7467, 0.217, 0.0082], ["N", 0.3446, 0.3841, 0.45], ["O", 0.9242, 0.7609, 0.8456], ["O", 0.8121, 0.5011, 0.9355], ["O", 0.1891, 0.9342, 0.7131], ["O", 0.2574, 0.301, 0.0402], ["Y", 0.9133, 0.82, 0.3732], ["Y", 0.0802, 0.4935, 0.1426], ["Ta", 0.4755, 0.7229, 0.9802], ["Ta", 0.8313, 0.4953, 0.3533], ["O", 0.9294, 0.3558, 0.4286], ["O", 0.5645, 0.3714, 0.8718], ["O", 0.462, 0.1785, 0.0914], ["Y", 0.7459, 0.3585, 0.6297], ["O", 0.5224, 0.274, 0.3206], ["Y", 0.9692, 0.4117, 0.8454], ["Y", 0.2806, 0.3687, 0.6542], ["O", 0.1429, 0.7121, 0.7103], ["O", 0.7172, 0.7976, 0.6873], ["O", 0.2334, 0.1114, 0.912], ["O", 0.1205, 0.4662, 0.7311], ["O", 0.9027, 0.4819, 0.2111], ["O", 0.3949, 0.9645, 0.5208], ["O", 0.8858, 0.0024, 0.4273], ["Y", 0.7812, 0.6397, 0.7968], ["Ta", 0.7027, 0.3722, 0.9685], ["O", 0.4259, 0.6104, 0.0838], ["O", 0.7091, 0.606, 0.3174], ["O", 0.9548, 0.9996, 0.7377], ["Ta", 0.8917, 0.1716, 0.4166], ["O", 0.2881, 0.1233, 0.2712], ["O", 0.3426, 0.2004, 0.7298], ["O", 0.2482, 0.9279, 0.1532], ["O", 0.1561, 0.5127, 0.48], ["Ta", 0.5207, 0.3748, 0.4532], ["Y", 0.4277, 0.9986, 0.1752], ["O", 0.6353, 0.0049, 0.1859], ["O", 0.5088, 0.7654, 0.5573], ["O", 0.8869, 0.5169, 0.6887], ["O", 0.1162, 0.8527, 0.9135], ["O", 0.904, 0.6192, 0.439], ["Y", 0.3958, 0.2611, 0.9119], ["O", 0.4358, 0.9527, 0.7597], ["Y", 0.0327, 0.5984, 0.597], ["O", 0.6259, 0.7516, 0.1071], ["Y", 0.4959, 0.5318, 0.7706], ["O", 0.3574, 0.5693, 0.6308], ["O", 0.3397, 0.433, 0.8342], ["O", 0.1436, 0.249, 0.5913], ["O", 0.8084, 0.3057, 0.7996], ["O", 0.742, 0.9335, 0.9578], ["Y", 0.1435, 0.1206, 0.7239], ["Y", 0.2407, 0.7736, 0.2834], ["Y", 0.7834, 0.9662, 0.5906], ["Y", 0.8256, 0.1255, 0.8556], ["O", 0.0264, 0.2061, 0.8547], ["Ta", 0.1162, 0.2107, 0.0039], ["O", 0.5082, 0.5539, 0.4391], ["O", 0.1833, 0.3779, 0.2476], ["O", 0.6142, 0.0293, 0.5005], ["O", 0.0956, 0.6867, 0.19], ["Y", 0.4927, 0.1053, 0.637], ["O", 0.8648, 0.8395, 0.173], ["Y", 0.6687, 0.6581, 0.5215], ["N", 0.0608, 0.0951, 0.1101]]}, "structure_after_r2scan": {"lattice_angstrom": [[11.273, 0.025, -0.037], [0.025, 10.99, -0.127], [-0.037, -0.127, 11.826]], "sites_fractional": [["O", 0.6292, 0.4172, 0.1065], ["Y", 0.649, 0.2233, 0.1703], ["N", 0.4682, 0.8419, 0.3019], ["O", 0.7093, 0.426, 0.4574], ["Y", 0.208, 0.6011, 0.8491], ["Y", 0.2984, 0.9262, 0.8897], ["N", 0.5466, 0.3018, 0.5954], ["Y", 0.6084, 0.8925, 0.8104], ["O", 0.082, 0.8973, 0.3152], ["O", 0.3428, 0.5888, 0.2975], ["Ta", 0.7181, 0.8917, 0.103], ["O", 0.2525, 0.7243, 0.466], ["O", 0.6534, 0.5423, 0.6768], ["O", 0.6766, 0.0572, 0.7404], ["O", 0.0057, 0.3388, 0.028], ["Ta", 0.3261, 0.5587, 0.458], ["Ta", 0.0327, 0.8434, 0.7495], ["Y", 0.1424, 0.3139, 0.4177], ["O", 0.0488, 0.1465, 0.3505], ["Y", 0.3504, 0.3111, 0.2164], ["O", 0.8302, 0.1815, 0.5647], ["O", 0.7097, 0.826, 0.4428], ["Y", 0.5336, 0.6421, 0.2497], ["Ta", 0.138, 0.0392, 0.2396], ["N", 0.3778, 0.7176, 0.8567], ["O", 0.9547, 0.7923, 0.6139], ["O", 0.7816, 0.2059, 0.3066], ["O", 0.0642, 0.5737, 0.9665], ["O", 0.6097, 0.6791, 0.8858], ["Y", 0.0146, 0.7572, 0.0309], ["Y", 0.3236, 0.8061, 0.6277], ["O", 0.4614, 0.8996, 0.0065], ["Ta", 0.529, 0.8927, 0.4493], ["N", 0.741, 0.2208, 0.005], ["N", 0.3499, 0.3747, 0.4475], ["O", 0.9251, 0.7686, 0.8532], ["O", 0.8106, 0.5103, 0.9326], ["O", 0.1896, 0.9347, 0.7197], ["O", 0.2448, 0.3151, 0.0426], ["Y", 0.9004, 0.8147, 0.354], ["Y", 0.0731, 0.4831, 0.1404], ["Ta", 0.4804, 0.7249, 0.9848], ["Ta", 0.8387, 0.4908, 0.3586], ["O", 0.9401, 0.3546, 0.4304], ["O", 0.5588, 0.3783, 0.8735], ["O", 0.4569, 0.1883, 0.0944], ["Y", 0.7437, 0.356, 0.6369], ["O", 0.5262, 0.2755, 0.3134], ["Y", 0.9685, 0.4141, 0.8503], ["Y", 0.2791, 0.3756, 0.6536], ["O", 0.1481, 0.7087, 0.7025], ["O", 0.7121, 0.7985, 0.6856], ["O", 0.2351, 0.1149, 0.9139], ["O", 0.1186, 0.4639, 0.7369], ["O", 0.8986, 0.4714, 0.2174], ["O", 0.3924, 0.9673, 0.5219], ["O", 0.8831, 0.9962, 0.4281], ["Y", 0.7829, 0.644, 0.7925], ["Ta", 0.6992, 0.3805, 0.9651], ["O", 0.4209, 0.6212, 0.0895], ["O", 0.7157, 0.6071, 0.322], ["O", 0.9574, 0.0015, 0.7407], ["Ta", 0.8887, 0.1718, 0.4151], ["O", 0.282, 0.1316, 0.2689], ["O", 0.3411, 0.2058, 0.7369], ["O", 0.2514, 0.9211, 0.162], ["O", 0.1664, 0.4991, 0.4958], ["Ta", 0.5257, 0.367, 0.4517], ["Y", 0.4278, 0.0042, 0.1773], ["O", 0.6374, 0.0132, 0.1804], ["O", 0.5059, 0.7626, 0.5498], ["O", 0.8857, 0.5123, 0.6897], ["O", 0.1365, 0.8225, 0.9092], ["O", 0.9193, 0.6209, 0.4337], ["Y", 0.3883, 0.2724, 0.9149], ["O", 0.4363, 0.949, 0.7547], ["Y", 0.0325, 0.5892, 0.5974], ["O", 0.6268, 0.7524, 0.1074], ["Y", 0.4927, 0.5424, 0.7722], ["O", 0.3653, 0.5739, 0.6239], ["O", 0.3358, 0.4428, 0.8318], ["O", 0.1505, 0.241, 0.5877], ["O", 0.8016, 0.3079, 0.8047], ["O", 0.7411, 0.9357, 0.9546], ["Y", 0.1439, 0.126, 0.7265], ["Y", 0.2396, 0.7638, 0.2797], ["Y", 0.7855, 0.965, 0.5908], ["Y", 0.8238, 0.1245, 0.8586], ["O", 0.0263, 0.2066, 0.857], ["Ta", 0.1121, 0.2079, 0.0045], ["O", 0.5111, 0.5491, 0.4374], ["O", 0.177, 0.3808, 0.2532], ["O", 0.6147, 0.0328, 0.507], ["O", 0.0948, 0.6805, 0.1818], ["Y", 0.4905, 0.1066, 0.6405], ["O", 0.8638, 0.8433, 0.1654], ["Y", 0.6668, 0.6509, 0.5238], ["N", 0.0614, 0.0852, 0.1049]]}, "run_times": ["r²SCAN and HSE06 on the channel's crystal in our DFT code (4 atoms): 11 s on 16 vCPUs (Intel Xeon).", "melt, quench and vibrations of the glass with PET-MAD, 6 runs (98 atoms): 723 to 1,989 s each on 4 vCPUs (AMD EPYC, Intel Xeon).", "r²SCAN relaxation of the glass in our DFT code, 6 runs (98 atoms): 252 to 1,054 s each on 16 vCPUs (AMD EPYC, Intel Xeon).", "levels of the glass in our DFT code, once with HSE06 and twice with dielectric-dependent PBE0, 6 runs (98 atoms): 212 to 348 s each on 16 vCPUs (AMD EPYC, Intel Xeon).", "melt and quench of the insulator on the channel with PET-MAD, 10 runs (285 atoms): 1,386 to 3,590 s each on 16 vCPUs (AMD EPYC).", "r²SCAN relaxation of the stack in our DFT code, 10 runs (375 atoms): 391 to 868 s each on 16 vCPUs (AMD EPYC, Intel Xeon)."]}